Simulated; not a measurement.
{"formula": "Na2CrF4", "space_group": "P2_1/c", "property": "effective masses", "method": {"name": "r²SCAN+U without spin–orbit coupling or phonons, as the bare bands' conductivity masses, averaged over each edge's carriers at 300 K", "program": "The DFT code and BoltzTraP2 26.3.1"}, "notes": ["A carrier's mass is the harmonic mean over directions.", "The distance to the next band is the least at one k-point, among the states within 0.1 eV of the edge.", "A density-of-states mass is that of one band with both spins which would hold as many carriers.", "The moments are held in their order, which a real crystal may have lost at 300 K. Another order, even of nearly the same energy, can halve or double a heavy mass.", "Values are capped at 50 mₑ. A heavier mass is only rough, and the interpolation's noise can make it far too light.", "These masses can depend strongly on the U, and with the same U two codes differed by a quarter in one of our tests. Real carriers in such a crystal may hop as small polarons, which are left out.", "Coordinates of k are in the reciprocal axes of the conventional cell.", "The remaining notes are on the crystal's structure and ground state.", "In our tests on five chlorides and bromides, the gap in r²SCAN with a U was up to 1.5 eV too narrow. We have tested no fluoride, whose gap may be several eV too narrow.", "r²SCAN+U can choose the wrong magnetic order, or give one to a crystal that really has none."], "caution": "Some of these results are doubtful; see the notes after them.", "values": {"electron_mass_mₑ": 0.9, "electron_masses_by_direction_mₑ": {"at 17° from [101]": 0.76, "along b": 0.94, "at 11° from [10−1]": 1.1}, "electron_density_of_states_mass_mₑ": 0.65, "effective_density_of_conduction_states_at_300_K_per_cm3": 1.3e+19, "conduction_bottom_at": "Γ", "distance_to_the_next_conduction_band_of_its_spin_eV": 0.03, "distance_to_the_conduction_bottom_of_the_other_spin_eV": 0.02, "hole_mass_mₑ": 14, "hole_masses_by_direction_mₑ": {"at 4° from a": 6.3, "at 4° from the normal to the ab plane": 22, "along b": "over 50"}, "hole_density_of_states_mass_mₑ": 9.1, "effective_density_of_valence_states_at_300_K_per_cm3": 6.9e+20, "valence_top_at": "zone-boundary point k = (0.5, 0, 0)", "distance_to_the_next_valence_band_of_its_spin_eV": 0.0, "distance_to_the_valence_top_of_the_other_spin_eV": "over 3"}, "structure": {"cell": {"a": 3.357, "b": 9.36, "c": 5.641, "beta": 92.77}, "sites": [["Na", "4e", 0.4874, 0.1822, 0.5783], ["Cr", "2a", 0, 0, 0], ["F", "4e", 0.0072, 0.6958, 0.6321], ["F", "4e", 0.4307, 0.0486, 0.2416]], "relaxed_in": "r²SCAN+U (U = 1 eV on Cr)", "starting_structure": "a measured one from the Crystallography Open Database"}, "ground_state": {"method": "r²SCAN+U", "program": "dft", "energy_above_hull_meV_per_atom": 68, "magnetic_order": "ferromagnetic", "kind_of_order_is_decided_in_this_method": false}, "notes_on_the_results": {"notes": ["Holes, whose edge lies at the zone-boundary point k = (0.5, 0, 0): 6.32 mₑ at 4° from a, 21.8 at 4° from the normal to the ab plane and 89 along b, with a harmonic mean of 13.9. Their density-of-states mass, that of one band with both spins which would hold as many carriers as all their valleys do, is 9.14 mₑ. At the edge's own wavevector, the next band of its spin lies 0.02 eV lower. Among the states within 0.1 eV of the edge, that vertical distance falls to zero. The other spin's edge lies about 4.86 eV lower.", "The remaining notes are on the crystal's structure and ground state.", "The lowest calculated mixture of competing phases rests on the fitted energy of Cr, with which that metal's compounds are usually off by 0.1 eV for each of its atoms, and seldom by over 0.3. Alloys and other metal-rich compounds of Cr are left out in r²SCAN+U, and one of them might lower the mixture.", "The magnetic order is undecided, since the lowest states are too close to rank with confidence."], "on_the_method": {"known_error": "We have no test on magnets or on bands as narrow as its holes', whose masses depend strongly on the functional and the U, and whose real carriers often hop as small polarons."}}, "run_times": {"this_property": ["r²SCAN+U single point with band energies, 5 runs (14 atoms, 220 k-points, spin-polarised): from 19 s (bands at 100 k-points) to 32 s (bands at 320 k-points) on 16 vCPUs (AMD EPYC), summing to 2.3 min.", "BoltzTraP2, band interpolation and Boltzmann transport (14 atoms, 6 bands, 573 irreducible k-points): 7 s on 4 vCPUs (AMD EPYC).", "Together these used 37 vCPU-minutes."]}}